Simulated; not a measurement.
{"formula": "YBiO4", "space_group": "P2/c", "property": "band gap under pressure", "method": {"name": "r²SCAN, from cells of slightly less and more volume with the shape and atoms relaxed, at 0 K", "program": "dft", "known_error": "In our tests of r²SCAN on nine mostly stiff crystals without moments, the gap's dE/d ln V was on average 1.0 eV from the measured one and its dE/dP 7 meV per GPa, though a soft crystal's error per GPa can be many times that."}, "notes": ["The slopes leave out spin–orbit coupling, which can change them.", "The remaining notes are on the crystal's structure and ground state.", "The gap in r²SCAN is typically 20 to 30% too narrow, by our tests."], "caution": "Some of these results are doubtful; see the notes after them.", "values": {"gap_slope_with_pressure_meV_per_GPa": null, "gap_slope_with_log_volume_eV": null, "least_direct_gap_slope_with_log_volume_eV": null, "hydrostatic_bulk_modulus_GPa": 125}, "structure": {"cell": {"a": 5.251, "b": 5.509, "c": 5.469, "beta": 94.39}, "sites": [["Y", "2e", 0, 0.2341, 0.25], ["Bi", "2f", 0.5, 0.7147, 0.25], ["O", "4g", 0.2442, 0.0593, 0.5709], ["O", "4g", 0.2529, 0.4508, 0.9779]], "relaxed_in": "r²SCAN", "starting_structure": "a calculated one, made by putting other elements into a structure from the Materials Project or the Crystallography Open Database and relaxing it with the learned potential PET-OMat"}, "ground_state": {"method": "r²SCAN", "program": "dft", "energy_above_hull_meV_per_atom": 0, "band_gap_eV": 1.18, "band_gap_with_spin_orbit_eV": 1.21, "magnetic_order": "none"}, "notes_on_the_results": {"notes": ["With 2% less and more volume (steps of 0.02 in ln V), and the shape and atoms relaxed, the pressure changes by +2.75 and −2.27 GPa, which is a bulk modulus of 125 GPa. Each 1% of volume changes a by 0.34%, b by 0.49% and c by 0.24%, and the angles too.", "The r²SCAN gap changes by +54 meV when squeezed and by −20 meV when stretched. Those make no single slope. The squeezed side alone gives a dE/d ln V of −2.72 eV and the stretched side −1.02, and neither counts as a result.", "The least direct gap changes by +55 meV when squeezed and by −18 meV when stretched. Those make no single slope. The squeezed side alone gives a dE/d ln V of −2.76 eV and the stretched side −0.92, and neither counts as a result."]}, "run_times": {"this_property": ["r²SCAN relaxation in a fixed cell, 9 runs (12 atoms, 250 k-points): from 9 s (1 step) to 20 s (5 steps) on 16 vCPUs (AMD EPYC), summing to 2.0 min.", "r²SCAN single point with band energies, 3 runs (12 atoms, 60 k-points, bands at 81 k-points): 12 to 13 s each on 4 vCPUs (AMD EPYC), summing to 38 s.", "Together these used 35 vCPU-minutes."]}}